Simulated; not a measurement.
{"subject": "Diffusion of one Ag adatom at an A step (with a square microfacet) of Mg(0001)", "series": ["Adatoms at an A step (with a square microfacet) of Mg(0001), in which the adatom changes", "Ag adatoms at an A step (with a square microfacet) of metals' close-packed faces, in which the substrate's metal changes"], "substrate": "The cell has Mg₁₀₈ and one adatom, in 9.53 × 22.60 Å at 90°, and is 26.3 Å high. It was cut from the hcp crystal (a = 3.177 Å in r²SCAN+rVV10, and r²SCAN+rVV10's c/a of 1.618), with close-packed rows along x, and its lowest 54 atoms are held. The slab is the vicinal (1 0 -1 8) face, whose straight steps have no kinks and lie only four or five rows apart. The clean slab was relaxed in each semilocal method, also from one random shake, which found nothing lower by over 0.02 eV. No other reconstruction was tried, whatever the real face does.", "method": {"r²SCAN+rVV10": "Plane-wave PAW in the DFT code, with a cutoff of 450 eV (the middle of a smooth one), 4 × 2 k-points shifted off Γ, Gaussian smearing of 0.15 eV extrapolated to zero, and a dipole correction. Sites and saddles were run without spin, unless a test of each found a lower magnetic state. Each site and saddle is converged to 0.03 eV/Å on DFT's own forces, and each saddle's DFT curvature along its path is negative or nearly zero, unless a doubt says otherwise. Forces had an SCF tolerance of 1e-6 eV an atom, which is looser than the default. Each energy had the default, and the program's search for lower electronic states. Its search took in a site that another search had found, and that proved lower in this method.", "PBEsol": "Converged in the same way at its own lattice constant (-0.0%), with a cutoff of 420 eV. Its points began at r²SCAN+rVV10's, and it had no search of its own for other sites or paths.", "RPBE": "Converged in the same way at its own lattice constant (+1.7%), with a cutoff of 420 eV. r²SCAN+rVV10's points didn't give its barriers, so it had a search of its own, from those paths.", "search": "The learned potential PET-MAD-S v1.6.0, corrected to this case's 42 r²SCAN+rVV10 points, proposed the structures. From 22 unlike places it found 8 sites and traced 4 paths between sites, and 4 exchanges with one surface atom, of which DFT followed the lowest if it came within about 0.6 eV of the hops. Every energy here is DFT's, but which sites a saddle joins, and the stability of each point in other directions, rest on that corrected potential.", "left_out": "The energies have no zero-point or thermal part, and no spin–orbit coupling. The cell is neutral, and the surface has no defects but those named."}, "known_errors": ["Against 5 measured barriers along steps, r²SCAN+rVV10's median error is 35% (0.27 eV), and against 10 measured Ehrlich–Schwoebel barriers it is 0.15 eV (120% of their mean size), with 0.68 eV the worst. PBEsol's are 39% and 136%, and RPBE's 30% and 98%. Always guessing the median measured value would err by 18% and 0.05 eV (44%), so both miss our marks. It was noticed afterwards that one measured descent probably counts from a trap at the step's brink. Counted so, r²SCAN+rVV10's median error falls to 0.10 eV (85%), which still misses. Real steps have kinks, at which descent can be easier. On flat faces, mostly of metals, r²SCAN+rVV10's barriers have a median error of 26% against 87 measurements, which misses our mark of 20%.", "Against 26 measured adsorption energies of metal atoms, nearly all on metals, r²SCAN+rVV10's median error is 26% (0.53 eV; always guessing the measured median gives 15%), and it binds too strongly in 21. That misses our mark of 10%.", "A harder search from other starts, begun on another potential, was made for 7 random cases of this sort (1 slower one had not ended, and may do worse). It changed none of 27 barriers by over 0.03 eV, and 1 more had a value in only one of the searches. Rearranged structures are only met by chance, and it met one over 0.1 eV below the usual search's lowest in none of those cases.", "In 4 random cases at steps, one more layer with a finer k-mesh and more vacuum changed barriers by a mean of 0.02 eV (4% of their mean size) and at most 0.05 eV, and adsorption energies by a mean of 0.01 eV (1% or less of their mean size) and at most 0.01 eV. It changed one case's Ehrlich–Schwoebel barriers by more, from +0.09 to -0.06 eV by a hop, and from -0.07 to -0.16 by exchange. Wider terraces weren't tried. "], "meanings": "An adsorption energy is from the clean slab and the free atom, and is negative where the atom binds. The terrace's hop runs along the step, between the first and second rows behind the edge's own. A barrier for descending counts from the lowest site at the brink, or from the terrace's if the brink has none. An Ehrlich–Schwoebel barrier is the descent's saddle less that of the terrace's hop. In an exchange the adatom takes the place of an atom of the edge, and pushes it out to the step's foot. Exchange on the terrace and along the foot isn't covered, though on some (100) faces it is the terrace's easier move.", "energies_eV": {"barrier for hopping on the terrace": {"r²SCAN+rVV10": 0.033, "PBEsol": 0.015, "RPBE": 0.04}, "barrier for hopping along the step's foot": {"r²SCAN+rVV10": 0.435, "PBEsol": 0.425, "RPBE": 0.337}, "barrier for descending by a hop": {"r²SCAN+rVV10": 0.26, "PBEsol": 0.3, "RPBE": 0.123}, "Ehrlich–Schwoebel barrier, by a hop": {"r²SCAN+rVV10": 0.16, "PBEsol": 0.177, "RPBE": -0.003}, "barrier for descending by exchange": {"r²SCAN+rVV10": 0.02, "RPBE": 0.089}, "Ehrlich–Schwoebel barrier, by exchange": {"r²SCAN+rVV10": -0.081, "PBEsol": -0.124, "RPBE": -0.037}, "energy at the step's foot, from the terrace": {"r²SCAN+rVV10": -0.765, "PBEsol": -0.776, "RPBE": -0.586}, "adsorption energy at the step's foot": {"r²SCAN+rVV10": -3.062, "PBEsol": -3.131, "RPBE": -2.314}}, "not_found": ["PBEsol has no barrier for descending by exchange, as it puts the saddle's structure 0.001 eV below the site's."], "agreement_between_methods": ["The barrier for hopping along the step's foot spans 0.098 eV among these 3 methods, or 25% of their mean size.", "The adsorption energy at the step's foot spans 0.817 eV among these 3 methods, or 29% of their mean size.", "Of descent by a hop and descent by exchange, descent by exchange is lower in r²SCAN+rVV10 and RPBE."], "rates_per_second": {"about": "At 25, 100, 250 and 400 °C, for crossing one copy of that saddle from the site that its barrier counts from, by transition-state theory with no tunnelling or recrossing. Every method takes r²SCAN+rVV10's prefactors, which treat the adatom alone, on a held slab, as a quantum harmonic oscillator. The prefactors haven't been checked against measurements, and an error of 0.1 eV in a barrier changes a rate 49-fold at 25 °C and 5.6-fold at 400 °C.", "hopping on the terrace": {"prefactor": "1.2e12, 1.2e12, 1.2e12, 1.2e12 (from vibrations of 1.6, 1.9 and 3.0 THz at the site, and 2.5 and 3.0 THz across the saddle)", "note": "The barrier is under 3 kT from 25 °C in r²SCAN+rVV10, PBEsol and RPBE. The motion is then no longer by separate hops, and the rate is only a scale.", "r²SCAN+rVV10": "3.4e11, 4.3e11, 5.8e11, 6.9e11", "PBEsol": "6.8e11, 7.6e11, 8.7e11, 9.4e11", "RPBE": "2.6e11, 3.5e11, 5.0e11, 6.1e11", "fastest_over_slowest": "2.6, 2.2, 1.7, 1.5"}, "hopping along the step's foot": {"prefactor": "2.7e12, 2.6e12, 2.6e12, 2.6e12 (from vibrations of 2.3, 2.5 and 2.7 THz at the site, and 1.8 and 3.1 THz across the saddle)", "r²SCAN+rVV10": "1.2e5, 3.5e6, 1.7e8, 1.5e9", "PBEsol": "1.7e5, 4.8e6, 2.1e8, 1.7e9", "RPBE": "5.3e6, 7.4e7, 1.5e9, 7.9e9", "fastest_over_slowest": "45, 21, 8.8, 5.4"}, "descending by a hop": {"prefactor": "1.6e12, 1.6e12, 1.6e12, 1.6e12 (from vibrations of 1.3, 2.7 and 2.8 THz at the site, and 2.1 and 2.9 THz across the saddle)", "note": "The barrier is under 3 kT from 250 °C in RPBE. The motion is then no longer by separate hops, and the rate is only a scale.", "r²SCAN+rVV10": "6.4e7, 4.9e8, 4.9e9, 1.8e10", "PBEsol": "1.3e7, 1.4e8, 2.0e9, 8.9e9", "RPBE": "1.3e10, 3.4e10, 1.0e11, 1.9e11", "fastest_over_slowest": "9.8e2, 2.5e2, 51, 21"}, "descending by exchange": {"prefactor": "1.2e12, 1.2e12, 1.2e12, 1.2e12 (assumed to be that for hopping on the terrace, so these rates may be tenfold off or more)", "note": "The barrier is under 3 kT from 25 °C in r²SCAN+rVV10, and from 100 °C in RPBE. The motion is then no longer by separate hops, and the rate is only a scale.", "r²SCAN+rVV10": "5.6e11, 6.5e11, 7.8e11, 8.6e11", "RPBE": "3.8e10, 7.6e10, 1.7e11, 2.6e11", "fastest_over_slowest": "15, 8.5, 4.6, 3.3"}}, "sites_and_saddles_in_r²SCAN+rVV10": {"terrace site": {"nearest_neighbours_A": "2 Mg at 2.66, 1 Mg at 2.72", "distance_beyond_the_edge's_row_A": -4.63, "height_over_the_edge's_row_A": 1.92, "most_displaced_atom_of_the_slab": "Mg, by 0.13 Å", "adatom's_Hirshfeld_moment_muB": 0.0, "change_in_the_work_function_eV": -0.04, "atoms_around_the_adatom_A": "Ag 0.00 0.00 0.00; Mg -1.66 -0.30 -2.05; Mg 1.67 -0.30 -2.05; Mg 0.00 2.38 -1.31; Mg 0.00 -2.93 -2.47; Mg -3.18 2.35 -1.29; Mg 3.18 2.35 -1.29"}, "saddle on the terrace": {"energy_over_the_terrace_site_eV": 0.033, "nearest_neighbours_A": "1 Mg at 2.59, 1 Mg at 2.60, 1 Mg at 3.04, 1 Mg at 3.10", "distance_beyond_the_edge's_row_A": -3.98, "height_over_the_edge's_row_A": 1.83, "most_displaced_atom_of_the_slab": "Mg, by 0.28 Å", "adatom's_Hirshfeld_moment_muB": 0.0, "change_in_the_work_function_eV": -0.03, "adatom's_rough_share_of_the_motion_along_the_path": 0.98, "atoms_around_the_adatom_A": "Ag 0.00 0.00 0.00; Mg 0.86 -1.04 -2.22; Mg -0.94 1.91 -1.50; Mg 2.24 1.63 -1.24; Mg -2.30 -0.90 -1.86; Mg 0.75 1.51 -4.13; Mg 0.72 4.37 -0.85"}, "site at the brink": {"energy_over_the_terrace_site_eV": -0.067, "nearest_neighbours_A": "1 Mg at 2.59, 1 Mg at 2.63, 1 Mg at 2.89, 1 Mg at 3.00", "distance_beyond_the_edge's_row_A": -1.03, "height_over_the_edge's_row_A": 1.62, "most_displaced_atom_of_the_slab": "Mg, by 0.67 Å", "adatom's_Hirshfeld_moment_muB": 0.0, "change_in_the_work_function_eV": 0.01, "atoms_around_the_adatom_A": "Ag 0.00 0.00 0.00; Mg -0.98 1.98 -1.36; Mg 0.94 -1.35 -2.05; Mg 2.28 1.30 -1.20; Mg -2.19 -1.08 -1.74; Mg 0.80 1.27 -3.95"}, "saddle of the descent by a hop": {"energy_over_the_terrace_site_eV": 0.193, "nearest_neighbours_A": "2 Mg at 2.63", "distance_beyond_the_edge's_row_A": 0.89, "height_over_the_edge's_row_A": 1.9, "most_displaced_atom_of_the_slab": "Mg, by 0.08 Å", "adatom's_Hirshfeld_moment_muB": 0.0, "change_in_the_work_function_eV": -0.01, "adatom's_rough_share_of_the_motion_along_the_path": 0.95, "atoms_around_the_adatom_A": "Ag 0.00 0.00 0.00; Mg 1.63 -0.37 -2.03; Mg -1.64 -0.37 -2.03; Mg 0.00 -3.03 -2.59; Mg 0.00 -0.55 -4.68; Mg -1.58 2.14 -3.98; Mg 1.58 2.14 -3.98"}, "saddle of the descent by exchange": {"energy_over_the_terrace_site_eV": -0.047, "nearest_neighbours_A": "1 Mg at 2.58, 1 Mg at 2.64, 1 Mg at 2.82, 1 Mg at 2.86", "distance_beyond_the_edge's_row_A": -0.85, "height_over_the_edge's_row_A": 1.25, "most_displaced_atom_of_the_slab": "Mg, by 1.23 Å, with its neighbours 1 Ag at 2.58, 1 Mg at 2.86 Å", "adatom's_Hirshfeld_moment_muB": 0.0, "change_in_the_work_function_eV": 0.05, "adatom's_rough_share_of_the_motion_along_the_path": 0.43, "atoms_around_the_adatom_A": "Ag 0.00 0.00 0.00; Mg -0.89 2.24 -0.92; Mg 1.22 -1.66 -1.65; Mg -1.94 -1.39 -1.49; Mg 2.52 1.05 -0.85; Mg 1.05 1.00 -3.56; Mg -3.76 1.11 -0.89"}, "site at the step's foot": {"energy_over_the_terrace_site_eV": -0.765, "nearest_neighbours_A": "2 Mg at 2.68, 2 Mg at 2.80, 1 Mg at 2.99", "distance_beyond_the_edge's_row_A": 2.4, "height_over_the_edge's_row_A": -0.48, "most_displaced_atom_of_the_slab": "Mg, by 0.17 Å", "adatom's_Hirshfeld_moment_muB": 0.0, "change_in_the_work_function_eV": 0.06, "atoms_around_the_adatom_A": "Ag 0.00 0.00 0.00; Mg -1.67 0.12 -2.09; Mg 1.67 0.12 -2.10; Mg -1.59 -2.30 0.01; Mg 1.59 -2.31 0.01; Mg 0.00 2.70 -1.30; Mg 0.00 -2.55 -2.71"}, "saddle along the step's foot": {"energy_over_the_terrace_site_eV": -0.33, "nearest_neighbours_A": "1 Mg at 2.56, 2 Mg at 2.90, 1 Mg at 2.91", "distance_beyond_the_edge's_row_A": 3.2, "height_over_the_edge's_row_A": -0.52, "most_displaced_atom_of_the_slab": "Mg, by 0.35 Å", "adatom's_Hirshfeld_moment_muB": 0.0, "change_in_the_work_function_eV": 0.04, "adatom's_rough_share_of_the_motion_along_the_path": 0.83, "atoms_around_the_adatom_A": "Ag 0.00 0.00 0.00; Mg 0.00 -0.72 -2.46; Mg -1.56 1.95 -1.46; Mg 1.57 1.95 -1.46; Mg 0.00 -2.91 -0.18; Mg -3.16 -0.68 -2.10; Mg 3.16 -0.68 -2.10"}}, "clean_surface": {"work_function_eV": {"r²SCAN+rVV10": 3.79, "PBEsol": 3.72, "RPBE": 3.6}}, "free_atom": {"moment_muB": {"r²SCAN+rVV10": 1.0, "PBEsol": 1.0, "RPBE": 1.0}}, "run_times": ["r²SCAN+rVV10 relaxation of a bulk metal in the DFT code (2 atoms): 15 s on 8 vCPUs (AMD EPYC).", "r²SCAN+rVV10 relaxation of a clean slab (108 atoms): 662 s on 16 vCPUs (Intel Xeon 6975P-C).", "search for sites and paths on the learned potential PET-MAD-S v1.6.0 (109 atoms): 407 s on 8 vCPUs (Intel Xeon).", "r²SCAN+rVV10 single points that steer the search in the DFT code, 5 runs (109 atoms): 14 to 20 s each on one H100.", "search for sites and paths on the learned potential PET-MAD-S v1.6.0, corrected to the DFT points so far, 13 runs (109 atoms): 304 to 784 s each on 8 vCPUs (AMD EPYC, Intel Xeon).", "r²SCAN+rVV10 points that settle a minimum, and its search for lower states, in the DFT code, 7 runs (109 atoms): 32 to 46 s each on one H100.", "r²SCAN+rVV10 points that settle a saddle, and its search for lower states, in the DFT code, 7 runs (109 atoms): 37 to 45 s each on one H100.", "r²SCAN+rVV10 single point of a clean slab, with the search for lower states, in the DFT code (108 atoms): 617 s on 16 vCPUs (AMD EPYC).", "r²SCAN+rVV10 states of a free atom in the DFT code (1 atoms): 28 s on 8 vCPUs (AMD EPYC).", "r²SCAN+rVV10 single points for the adatom's vibrations in the DFT code, 8 runs (109 atoms): 20 to 23 s each on one H100.", "PBEsol relaxation of a bulk metal in the DFT code (2 atoms): 7 s on 8 vCPUs (AMD EPYC).", "PBEsol relaxation of a clean slab, 2 runs (108 atoms): 31 to 399 s each on 16 vCPUs (AMD EPYC, AMD EPYC 9755).", "PBEsol single point of a clean slab, with the search for lower states, in the DFT code (108 atoms): 446 s on 16 vCPUs (Intel Xeon 6975P-C).", "PBEsol states of a free atom in the DFT code (1 atoms): 9 s on 8 vCPUs (AMD EPYC).", "PBEsol points that settle a minimum, and its search for lower states, in the DFT code, 5 runs (109 atoms): 24 to 36 s each on one H100.", "PBEsol points that settle a saddle, and its search for lower states, in the DFT code, 6 runs (109 atoms): 26 to 44 s each on one H100.", "RPBE relaxation of a bulk metal in the DFT code (2 atoms): 7 s on 8 vCPUs (AMD EPYC).", "RPBE relaxation of a clean slab, 2 runs (108 atoms): 67 to 487 s each on 16 vCPUs (Intel Xeon).", "RPBE single point of a clean slab, with the search for lower states, in the DFT code (108 atoms): 505 s on 16 vCPUs (AMD EPYC 9755).", "RPBE states of a free atom in the DFT code (1 atoms): 10 s on 8 vCPUs (AMD EPYC).", "RPBE points that settle a minimum, and its search for lower states, in the DFT code, 6 runs (109 atoms): 26 to 53 s each on one H100.", "RPBE points that settle a saddle, and its search for lower states, in the DFT code, 7 runs (109 atoms): 32 to 43 s each on one H100.", "RPBE single points that steer the search in the DFT code, 6 runs (109 atoms): 11 to 19 s each on one H100."]}